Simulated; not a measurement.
{"formula": "Ag3Cu2PuO6", "space_group": "C2/m", "property": "refractive index and optical absorption", "method": {"name": "r²SCAN by independent particles, moved to HSE06's gap, without excitons, local fields, phonons or spin–orbit coupling", "program": "dft", "known_error": "We have no test on magnets, and in our tests on 54 other crystals with direct gaps over 1.2 eV, it missed the refractive index measured below the gap by 3% on average."}, "notes": ["Spin–orbit coupling, which is left out, splits a partly filled f shell, and may change the gap and this spectrum markedly.", "The onsets share the error of HSE06's gap. We have no test on such magnets, and in our tests on four magnetic dioxides of actinides HSE06 missed the measured gap by 0.3 eV on average.", "The remaining notes are on the crystal's structure and ground state.", "r²SCAN binds monovalent Cu in oxides too weakly against divalent Cu and the metal, by about 0.1 eV for each Cu atom in our test against measurement. So it makes Cu₂O unstable against CuO and Cu, though the real one is stable.", "A partly filled 5f shell has several states in r²SCAN, and a calculation can end in one that is up to 0.1 eV per atom above the lowest, with another gap and another ranking of the magnetic orders.", "r²SCAN puts the filled 5f levels of plutonium too high and the empty ones too low, so the real gap may be much wider than r²SCAN's, as it was by 1.5 to 2 eV in our tests of three dioxides.", "With spin–orbit coupling a gap in r²SCAN is usually too narrow, so it needn't be nearer the real one than the gap without.", "r²SCAN can choose the wrong magnetic order, or give one to a crystal that really has none."], "caution": "Some of these results are doubtful; see the notes after them.", "values": {"refractive_index_at_long_wavelengths": 2.48, "electronic_permittivity": 6.16, "refractive_index_at_589_nm": 2.73, "refractive_index_at_589_nm_by_polarisation": {"at 41° from a": 2.45, "at 26° from c": 2.74, "along b": 2.98}, "birefringence_at_long_wavelengths": 0.368, "birefringence_at_589_nm": 0.529, "abbe_number": null, "onset_of_direct_absorption_at_1_per_μm_eV": 2.32, "onset_above_band_gap_eV": 0.02, "onset_of_direct_absorption_at_10_per_μm_eV": 2.89, "direct_absorption_at_589_nm_per_μm": 0, "efficiency_of_an_ideal_solar_cell_0.5_μm_thick_by_direct_absorption_percent": 15.7}, "structure": {"cell": {"a": 5.764, "b": 9.016, "c": 6.546, "beta": 104.68}, "sites": [["Ag", "2a", 0, 0, 0], ["Ag", "4g", 0, 0.3265, 0], ["Cu", "4h", 0, 0.1607, 0.5], ["Pu", "2d", 0, 0.5, 0.5], ["O", "4i", 0.0971, 0, 0.3353], ["O", "8j", 0.0754, 0.3227, 0.3226]], "relaxed_in": "r²SCAN", "starting_structure": "a calculated one from the Alexandria database"}, "ground_state": {"method": "r²SCAN", "program": "dft", "energy_above_hull_meV_per_atom": 62, "magnetic_order": "antiferromagnetic"}, "notes_on_the_results": {"notes": ["Every transition is moved up by 1.56 eV, which makes the least direct gap 2.31 eV, as in HSE06. That is also its band gap, to within 0.02 eV.", "The transition across r²SCAN's least direct gap is forbidden or nearly so: its Kane energy 2|p|²/m is under 0.01 eV. No transition at that point up to 3.0 eV higher has a mean Kane energy of 1 eV.", "Some polarisation reaches 1 per μm at 2.31 eV, and at 2.65 eV all of them do, a spread of 0.34 eV. The first polarisation lies along b and the last at 43° from c, 90° apart.", "Up to 9 eV, the mean ε₂, smoothed by 0.1 eV, has peaks of 4.3 at 3.3 eV and 7.5 at 5.7 eV.", "The mean index rises by 0.3472 from 656 to 486 nm, for an Abbe number of 5.0, which doesn't count, since the crystal absorbs at or near those wavelengths.", "Sunlight (AM1.5G) offers 9.0 mA/cm² above the band gap of 2.30 eV, of which a film 500 nm thick on a mirror, with no reflection at its front, absorbs 8.5. With only the radiative loss of a perfect absorber with that gap, a film's efficiency would be 15.7%. That is as uncertain as the absorption near the edge.", "The shift exceeds the gap that it corrects, so the strength of the absorption near the edge is uncertain. Where that absorption is strong, the index is uncertain too, even at long wavelengths. In a magnet one shift for all transitions is crude, and those within an ion's own shell, which colour many such crystals, are missing. With Pu, spin–orbit coupling could lower the edge by anything from almost nothing to about 1.2 eV, and no value from this spectrum is corrected for that. If p, d or f levels of Pu form a band edge, spin–orbit coupling mixes them, which can brighten a weak or forbidden transition, though not one that parity forbids, and can shrink the spread between polarisations. r²SCAN misplaces the f levels of Pu, so the transitions from or to them are unreliable.", "The remaining notes are on the crystal's structure and ground state.", "The ground state's moments on plutonium are the spins alone, without the orbital moments that spin–orbit coupling brings. The real moments on plutonium, and their order, may be quite different, or they may vanish.", "The ground state's band edges weren't searched for again with spin–orbit coupling, so its gap with that may be too wide."]}, "run_times": {"this_property": ["HSE06 single point with band energies (24 atoms, 30 k-points, bands at 7 k-points, spin-polarised): 2.6 h on 16 vCPUs (Intel Xeon).", "PBEsol+U single point, 2 runs (24 atoms, 9 k-points, spin-polarised): 37 to 40 s each on 4 vCPUs (Intel Xeon).", "PBEsol+U search for the lowest filling of the orbitals (24 atoms, 9 k-points, spin-polarised, light settings): 3.0 min on 4 vCPUs (Intel Xeon).", "HSE06 single point with band energies, unfinished (24 atoms, 30 k-points, bands at 7 k-points, spin-polarised): 5.0 h on 16 vCPUs (Intel Xeon).", "r²SCAN single point with independent-particle optics, 2 runs (24 atoms, 120 k-points, spin-polarised): 1.8 min (1 k-point for the optics, 55 empty bands) and 38 min (95 empty bands, k·p interpolation between the k-points) on 16 vCPUs (Intel Xeon).", "Together these used 133 vCPU-hours."]}}